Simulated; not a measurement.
{"formula": "La2Ni2Ge3", "space_group": "Cmcm", "property": "plasma frequency and Fermi velocity", "method": {"name": "r²SCAN", "program": "The DFT code and BoltzTraP2 26.3.1", "known_error": "In our tests on 28 metals, its plasma frequencies missed the measured ones by 13% in the median and were mostly too high, most of all in the magnets Fe and FeSn, at 1.7 and 2.6 times the measured."}, "notes": ["BoltzTraP2 interpolated the bands from 2423 irreducible k-points. The sums over the Fermi surface are at 300 K, without spin–orbit coupling. The plasma frequency is Drude's, unscreened. All electrons are taken to have one mean free path λ, which isn't calculated. Correlations that make electrons heavier are left out."], "structure": {"cell": {"a": 4.366, "b": 18.402, "c": 6.858}, "sites": [["La", "4c", 0, 0.0529, 0.25], ["La", "4c", 0, 0.8387, 0.25], ["Ni", "8f", 0, 0.3008, 0.5556], ["Ge", "4c", 0, 0.2224, 0.25], ["Ge", "8f", 0, 0.4346, 0.0644]], "relaxed_in": "r²SCAN", "starting_structure": "a calculated one from the Alexandria database"}, "values": {"plasma_frequency_eV": 1.91, "rms_fermi_velocity_1e5_m_per_s": 2.57, "resistivity_times_mean_free_path_1e-16_ohm_m2": 38.4, "lowest_plasma_frequency_eV": 1.59, "highest_plasma_frequency_eV": 2.12, "resistivity_times_mean_free_path_along_best_axis_1e-16_ohm_m2": 31.6, "resistivity_times_mean_free_path_along_worst_axis_1e-16_ohm_m2": 55.4}, "ground_state": {"method": "r²SCAN", "program": "dft", "energy_above_hull_meV_per_atom": 114, "magnetic_order": "none"}, "notes_on_the_results": {"notes": ["The plasma frequency is 2.12 eV along a, 1.98 along c and 1.59 along b, with a root mean square of 1.91. On their own k-mesh, these sums have 0.41 states per eV and atom at the Fermi level.", "The resistivity times λ is 31.6 × 10⁻¹⁶ Ω m² along a, 35.1 along c and 55.4 along b, with a harmonic mean of 38.4."]}, "run_times": {"this_property": ["r²SCAN single point with band energies, 11 runs (14 atoms, 162 k-points): from 19 s (bands at 62 k-points) to 1.8 min (bands at 808 k-points) on 16 vCPUs, summing to 9.8 min.", "BoltzTraP2, band interpolation and Boltzmann transport, 5 runs (14 atoms, 7 bands): from 2 s (62 irreducible k-points) to 31 s (2,423 irreducible k-points) on 4 vCPUs (AMD EPYC), summing to 43 s.", "Together these used 2.7 vCPU-hours."]}}